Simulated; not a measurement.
{"property": "core-level binding energies and their shifts (XPS)", "surface": "α-cristobalite SiO₂(101) with 4.9 single silanols per nm²", "species": "Ir(EtCp)(cod) ((1,5-cyclooctadiene)(ethylcyclopentadienyl)iridium), adsorbed whole. No atom of it is within bonding distance of the surface, and it has no ordinary hydrogen bond.", "structure_from": "r²SCAN+rVV10 in our DFT code relaxed it, after a search with a learned potential. It's the lowest structure found in which the adsorbate stays whole, and its reactions, which may lead lower, weren't searched for. In that functional it lies at -1.03 eV from the clean slab and the free adsorbate.", "series": ["Core levels after adsorption of Ir(EtCp)(cod) on the metals, nitrides and oxides that meet in selective deposition, changing the surface"], "slab": "The slab was cut from the bulk crystal, with two sheets of tetrahedra. Its lowest layers are held at the bulk's places, and their cut bonds are capped with H. Its top was annealed with the learned potential PET-MAD-S 1.6, and r²SCAN+rVV10 then chose among several forms. Here its cell has 64 O, 32 Si, 37 H, Ir and 15 C in all, on 1.63 nm², which makes 0.61 of the added species per nm².", "definition": "A binding energy is the energy that takes one electron out of that atom's core shell, with the other electrons relaxed and the nuclei held, as in the main line of an X-ray photoelectron spectrum (XPS). It counts from the clean face's vacuum level, with the substrate's own lines held where they are on the clean face, as spectra are aligned in practice. A measured spectrum counts from the sample's Fermi level, and so lies several eV lower, so it's the distances between the lines here, the substrate's included, that compare with one. A shift is this line less the other, so that a positive one is a higher binding energy. Its initial-state part is the change in the depth of the shell's Kohn–Sham level without a hole, and its final-state part is the rest, which is negative where the hole is better screened. Satellites, multiplets and vibrations are left out.", "method": "Plane-wave PAW DFT in VASP 6.6.1, in r²SCAN, HSE06 and PBEsol, all on that one structure, with a cutoff of 450 eV, real-space projectors, Gaussian smearing of 0.05 eV, the Γ point, and the Coulomb kernel cut off across the vacuum. The PAW files are O, Si_GW, H, Ir and C. Each energy is the difference of two self-consistent total energies, with and without the hole (ΔSCF). The hole is spherical and has no spin, and the rest of the core is frozen. The runs have no spin. The electron leaves the slab. Our own classical correction turns the thin slab, with a hole in every cell, into a thick solid with one hole. It treats the hole as a charge in a layered dielectric (after Komsa and Pasquarello, Phys. Rev. Lett. 110, 095505, 2013), whose permittivity is the slab's own answer to a field in r²SCAN. With a hole the bands' fillings are held, with few or no empty bands, so VASP's warnings of too few bands and of their order are expected. The energy is minimised until a step gains under 3 meV, or for at most 16 steps (twice, if those still gain over 30), in PBEsol from the ground state's orbitals, and then in each other functional from the last one's. That aims at the state which grows out of the ground state, though where the hole pulls an empty level down, electrons can drift into it. Charges are Bader's, from critic2, and count the hole's own. They're only a rough guide to a shift, since a hole makes its atom's basin swell, and the border between two atoms of one element moves easily. So a species' gain of Bader electrons overstates what the hole draws from the slab, most of all where its atom is bonded to the surface. A bond here is a distance within about 0.4 Å of the sum of two covalent radii.", "scale": "The calculation gives only differences, so each functional is made to match one measured line of each element, which no shift depends on: Ir 4f7/2 at 60.8 eV from the Fermi level in iridium (as given by the X-Ray Data Booklet), with HSE06 made to match r²SCAN on Ir(acac)3 gas instead; C 1s at 290.84 eV in CH4 gas (as given by Wang and Chong, 2025); O 1s at 539.9 eV in H2O gas (as given by Ozaki et al., 2016); Si 2p3/2 at 107.1 eV in SiH4 gas (our estimate from the 107.3 eV that Ozaki et al., 2016 give for Si 2p, which we take for the doublet's centre). ", "known_errors": "Our lab check was on OH, water and small molecules on oxides, half of them on TiO₂. r²SCAN missed 14 measured shifts between two lines of one element in one sample by 0.30 eV on average, or 11% of their mean size (HSE06 by 0.31 eV and PBEsol by 0.29 eV), and by 1.1 at most, and had the right sign in 14 of the 14 of 0.2 eV or more. It missed 4 distances between lines of unlike elements by 0.34 eV on average, or 0.16% (HSE06 by 0.26 eV and PBEsol by 0.53 eV), and by 0.5 at most. That met our own marks. It had no case like this one, with such a species on this sort of substrate, so these values' errors may be larger. A transition metal's own line in a compound is less sure: r²SCAN missed 6 measured shifts of Ti, Cr, Fe and Co between gases by 0.45 eV on average, or 18% (HSE06 by 0.30 eV). The scale of Ir is set in a metallic crystal, and carries over to other materials less well. On such scales r²SCAN's binding energies of gases were off from measurements by -0.1 to +0.1 eV for Sn, -1.2 to -0.3 eV for Ti, -1.1 to -0.3 eV for Cr, +0.3 to +0.4 eV for Fe and +0.2 to +0.9 eV for Co (at most 0.3%), and no other element was tested. A distance between such a line and another element's has that error too, and shifts between like compounds should be surer. On the molecules by which we chose the PAW files, r²SCAN's shifts differed on average from those of all-electron PySCF, whose whole core relaxes, by 0.05 eV for C (1%; 10 molecules; 0.03 eV in the final-state part alone), 0.03 eV for O (2%; 8 molecules; 0.05 eV in the final-state part alone) and 0.18 eV for Si (7%; 6 molecules; 0.11 eV in the final-state part alone). No all-electron calculation has tested the frozen core of Ir. In tests on a few insulators and semiconductors, a line moved by 0.03 eV on average and 0.16 at most with the holes twice as far apart, at the same coverage (21 holes, in PBEsol); by 0.03 eV on average and 0.10 at most with a thicker slab (9 holes, in PBEsol); by 0.01 eV on average and 0.08 at most with a finer k-mesh (15 holes, in PBEsol); by 0.03 eV on average and 0.13 at most with a cutoff of 600 eV and exact projectors (9 holes, in r²SCAN). Between our thin slabs of one compound, the distance of the substrate's own lines from each other varies by up to about 0.4 eV (0.7 in SrTiO₃). No shift of a surface species from a free molecule was checked against measurements, and such a one also has the error of the face's vacuum level. The lines are for this coverage, and include the field of the species in the other cells. In three PBEsol tests outside metals, a quarter of the coverage moved a line by 0.14 to 0.37 eV, or 14 to 27% of the species' change to the vacuum level. A line also depends on its structure: bonds 0.02 Å shorter moved one molecule's Hf 4f by 0.22 eV.", "substrate": {"about": "Its own lines are of a hole on one atom near the clean slab's middle, which is only 4 Å under its outermost atoms, moved by their initial-state shifts to the mean of that element's atoms there.", "binding_energy_eV": {"Si 2p3/2": {"r²SCAN": 108.64, "HSE06": 108.69, "PBEsol": 108.4}, "O 1s": {"r²SCAN": 537.97, "HSE06": 537.95, "PBEsol": 537.94}}, "electronic_permittivity_in_the_slab's_middle_in_r²SCAN": 2.2, "change_of_the_vacuum_level_from_the_clean_face's_in_r²SCAN_eV": -0.58}, "lines": [{"line": "Ir 4f7/2", "atom": "Ir1", "which_is": "Ir in Ir(EtCp)(cod) (which has no bond to the surface), bonded to 9 C", "atoms_like_it_with_itself": 1, "bond_lengths_ang": {"C": "2.10 to 2.29"}, "height_over_the_clean_face's_outermost_heavy_atom_ang": 2.7, "binding_energy_eV": {"r²SCAN": 66.78, "HSE06": 66.45, "PBEsol": 66.67}, "shifts": [{"from": "free Ir(EtCp)(cod)'s Ir bonded to 9 C", "eV": {"r²SCAN": 0.25, "HSE06": 0.25, "PBEsol": 0.22}, "initial-state_part_in_r²SCAN_eV": 0.82, "final-state_part_in_r²SCAN_eV": -0.57}], "in_r²SCAN": {"bader_charge_without_and_with_the_hole_e": [0.47, 0.38], "species'_gain_of_bader_electrons_with_the_hole": 0.06, "correction_for_the_hole's_images_already_included_eV": 2.33}}, {"line": "C 1s", "atom": "C2", "which_is": "C in Ir(EtCp)(cod) (which has no bond to the surface), bonded to H, 2 C and Ir", "atoms_like_it_with_itself": 4, "bond_lengths_ang": {"H": [1.09], "C": [1.43, 1.52], "Ir": [2.12]}, "height_over_the_clean_face's_outermost_heavy_atom_ang": 3.0, "binding_energy_eV": {"r²SCAN": 289.47, "HSE06": 289.53, "PBEsol": 289.6}, "shifts": [{"from": "free Ir(EtCp)(cod)'s C bonded to H, 2 C and Ir (the mean of 4 such atoms, at 289.32 eV in r²SCAN, which lie from 289.29 to 289.34)", "eV": {"r²SCAN": 0.15, "HSE06": 0.15, "PBEsol": 0.12}, "initial-state_part_in_r²SCAN_eV": 0.68, "final-state_part_in_r²SCAN_eV": -0.53}], "in_r²SCAN": {"bader_charge_without_and_with_the_hole_e": [-0.07, -1.12], "species'_gain_of_bader_electrons_with_the_hole": 0.06, "range_of_the_like_atoms'_initial-state_shifts_from_this_one_eV": [-0.03, 0.12], "correction_for_the_hole's_images_already_included_eV": 2.34}}, {"line": "C 1s", "atom": "C3", "which_is": "C in Ir(EtCp)(cod) (which has no bond to the surface), bonded to H, 2 C and Ir", "atoms_like_it_with_itself": 4, "bond_lengths_ang": {"H": [1.08], "C": [1.43, 1.43], "Ir": [2.27]}, "height_over_the_clean_face's_outermost_heavy_atom_ang": 1.5, "binding_energy_eV": {"r²SCAN": 290.11, "HSE06": 290.21, "PBEsol": 290.2}, "shifts": [{"from": "free Ir(EtCp)(cod)'s C bonded to H, 2 C and Ir (the mean of 4 such atoms, at 289.97 eV in r²SCAN, which lie from 289.93 to 290.02)", "eV": {"r²SCAN": 0.14, "HSE06": 0.15, "PBEsol": 0.12}, "initial-state_part_in_r²SCAN_eV": 0.77, "final-state_part_in_r²SCAN_eV": -0.63}], "in_r²SCAN": {"bader_charge_without_and_with_the_hole_e": [-0.16, -1.24], "species'_gain_of_bader_electrons_with_the_hole": 0.07, "range_of_the_like_atoms'_initial-state_shifts_from_this_one_eV": [-0.07, 0.09], "correction_for_the_hole's_images_already_included_eV": 2.29}}, {"line": "C 1s", "atom": "C4", "which_is": "C in Ir(EtCp)(cod) (which has no bond to the surface), bonded to 3 C and Ir", "atoms_like_it_with_itself": 1, "bond_lengths_ang": {"C": [1.42, 1.44, 1.5], "Ir": [2.29]}, "height_over_the_clean_face's_outermost_heavy_atom_ang": 2.4, "binding_energy_eV": {"r²SCAN": 290.39, "HSE06": 290.5, "PBEsol": 290.51}, "shifts": [{"from": "free Ir(EtCp)(cod)'s C bonded to 3 C and Ir", "eV": {"r²SCAN": 0.21, "HSE06": 0.22, "PBEsol": 0.19}, "initial-state_part_in_r²SCAN_eV": 0.73, "final-state_part_in_r²SCAN_eV": -0.52}], "in_r²SCAN": {"bader_charge_without_and_with_the_hole_e": [-0.01, -1.2], "species'_gain_of_bader_electrons_with_the_hole": 0.06, "correction_for_the_hole's_images_already_included_eV": 2.32}}, {"line": "C 1s", "atom": "C5", "which_is": "C in Ir(EtCp)(cod) (which has no bond to the surface), bonded to 2 H and 2 C", "atoms_like_it_with_itself": 5, "bond_lengths_ang": {"H": [1.09, 1.09], "C": [1.52, 1.53]}, "height_over_the_clean_face's_outermost_heavy_atom_ang": 4.2, "binding_energy_eV": {"r²SCAN": 290.01, "HSE06": 290.05, "PBEsol": 290.06}, "shifts": [{"from": "free Ir(EtCp)(cod)'s C bonded to 2 H and 2 C (the one at 289.82 eV in r²SCAN, 1.53 and 1.53 Å from its heavy neighbours)", "eV": {"r²SCAN": 0.2, "HSE06": 0.2, "PBEsol": 0.17}, "initial-state_part_in_r²SCAN_eV": 0.65, "final-state_part_in_r²SCAN_eV": -0.45}], "in_r²SCAN": {"bader_charge_without_and_with_the_hole_e": [0.04, -1.08], "species'_gain_of_bader_electrons_with_the_hole": 0.04, "range_of_the_like_atoms'_initial-state_shifts_from_this_one_eV": [-0.2, 0.39], "correction_for_the_hole's_images_already_included_eV": 2.41}}, {"line": "C 1s", "atom": "C6", "which_is": "C in Ir(EtCp)(cod) (which has no bond to the surface), bonded to 3 H and C", "atoms_like_it_with_itself": 1, "bond_lengths_ang": {"H": [1.09, 1.09, 1.09], "C": [1.52]}, "height_over_the_clean_face's_outermost_heavy_atom_ang": 3.9, "binding_energy_eV": {"r²SCAN": 290.46, "HSE06": 290.47, "PBEsol": 290.45}, "shifts": [{"from": "free Ir(EtCp)(cod)'s C bonded to 3 H and C", "eV": {"r²SCAN": 0.1, "HSE06": 0.1, "PBEsol": 0.08}, "initial-state_part_in_r²SCAN_eV": 0.52, "final-state_part_in_r²SCAN_eV": -0.42}], "in_r²SCAN": {"bader_charge_without_and_with_the_hole_e": [0.05, -1.1], "species'_gain_of_bader_electrons_with_the_hole": 0.04, "correction_for_the_hole's_images_already_included_eV": 2.4}}], "agreement_of_the_functionals": {"shifts_whose_sign_they_agree_on": 5, "shifts_whose_sign_they_disagree_on": 0, "other_shifts_within_0.1_eV_of_zero_in_one_or_more": 1, "their_mean_span": "0.03 eV, or 16% of the shifts' mean size"}, "structure": {"about": "In Å, with z along the outward normal. The atoms with lines are numbered, and the rest of the species and the slab's nearest atoms follow.", "cell_ang": [[12.857, 0.0, 0.0], [-2.052, 12.692, 0.0], [0.0, 0.0, 25.0]], "atoms": ["Ir1 0.00 0.00 0.00", "C2 1.94 0.75 0.36", "C3 -1.96 -0.02 -1.15", "C4 -1.13 1.97 -0.27", "C5 2.68 0.12 1.54", "C6 -0.22 3.82 1.20", "C -1.28 1.18 -1.46", "C -0.54 3.34 -0.21", "C -1.72 1.23 0.80", "C -2.19 -0.02 0.27", "H -0.93 1.48 -2.44", "H 0.35 3.37 -0.84", "H -1.25 4.04 -0.69", "H -1.13 3.91 1.80", "H 0.25 4.80 1.17", "H 0.45 3.13 1.70", "H -1.78 1.55 1.83", "H -2.70 -0.79 0.83", "H -2.25 -0.80 -1.83", "C 2.08 -2.30 -0.22", "C 2.58 -1.21 -1.18", "C 1.91 0.12 -0.92", "C 1.72 -0.70 2.41", "C 0.56 -1.24 1.60", "C 0.71 -1.97 0.37", "H 2.02 -3.25 -0.75", "H 2.79 -2.46 0.59", "H 3.67 -1.10 -1.13", "H 2.36 -1.51 -2.21", "H 1.89 0.79 -1.79", "H 1.92 1.84 0.36", "H 3.14 0.91 2.14", "H 3.50 -0.50 1.17", "H 1.30 -0.05 3.19", "H 2.24 -1.50 2.94", "H -0.30 -1.50 2.21", "H -0.06 -2.72 0.17", "H -3.67 0.98 -2.06", "H -0.12 -1.62 -1.87", "O -3.95 -2.22 -2.97", "O 1.57 4.12 -2.94", "O -0.23 -2.11 -2.72", "O 1.09 -0.19 -4.03", "O -1.49 -0.39 -4.39", "O -2.67 3.01 -3.97", "H -4.23 -2.76 -2.23", "O 3.39 -4.97 -2.55", "H 2.61 -5.52 -2.39", "O -0.16 3.14 -4.69", "H 2.47 4.31 -2.65", "O 2.19 -3.52 -4.43", "Si -0.14 -1.24 -4.08", "O -4.35 1.43 -2.58", "O 2.24 2.16 -4.61", "O 3.61 -0.02 -4.72", "Si 2.14 0.59 -4.97", "H -0.24 -4.40 -2.84", "O 5.39 1.01 -3.01", "Si -3.94 2.02 -4.04", "Si -1.62 3.79 -4.93", "O 4.80 -3.34 -3.99"]}, "run_times": ["the ground state of a slab in VASP, in PBEsol and then r²SCAN and then HSE06, with its answer to a field (149 atoms): 1,517 s on 16 vCPUs (AMD EPYC).", "a core hole of a slab in VASP, in PBEsol and then r²SCAN and then HSE06, 6 runs (149 atoms): 980 to 1,826 s each on 16 vCPUs (AMD EPYC, Intel Xeon)."]}